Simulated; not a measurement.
{"formula": "Sc11In9Ga4", "space_group": "Cmmm", "property": "Bader charges", "method": {"name": "r²SCAN, with Bader's analysis of the density", "program": "our DFT code", "known_error": "In our tests on over 100 crystals, our DFT code's and VASP's mean charges of an element differed by 0.01 e in the median, and by about 0.3 e at most, in perchlorates, where our DFT code's match a calculation with all the electrons."}, "notes": ["Sites are numbered by element in the order of the structure's list, and are given only where an element's atoms differ by 0.05 e or more.", "A Bader charge is not an oxidation state: in a salt it's usually smaller, and in an alloy it also counts how the atoms share the space.", "Our own script averages the atoms' charges, and gives any maximum of the density on a bond between two like atoms of a non-metal or metalloid to those atoms.", "Electrons between the atoms, as in an electride, count as an atom's unless the density has a maximum there.", "The remaining notes are on the crystal's structure and ground state.", "r²SCAN can give a metal moments that are too large, or that the real one lacks, and can choose the wrong order."], "caution": "The crystal's structure or ground state is in some doubt; see the notes after the results.", "structure": {"cell": {"a": 13.908, "b": 21.372, "c": 3.419}, "sites": [["Sc", "2a", 0, 0, 0], ["Sc", "4g", 0.3029, 0, 0], ["Sc", "4i", 0, 0.1629, 0], ["Sc", "4i", 0, 0.3733, 0], ["Sc", "8p", 0.2305, 0.176, 0], ["In", "2c", 0.5, 0, 0.5], ["In", "8q", 0.1072, 0.2659, 0.5], ["In", "8q", 0.1396, 0.0745, 0.5], ["Ga", "8q", 0.1563, 0.3992, 0.5]], "relaxed_in": "r²SCAN", "starting_structure": "a calculated one from the Alexandria database"}, "values": {"mean_charges_e": {"Sc": 1.32, "In": -1.01, "Ga": -1.35}, "charges_of_unlike_sites_e": {"Sc1": 1.33, "Sc2": 1.38, "Sc3": 1.19, "Sc4": 1.39, "Sc5": 1.31, "In1": -0.5, "In2": -1.08, "In3": -1.08}, "mean_basin_volumes_Å3": {"Sc": 13.3, "In": 29.4, "Ga": 24.4}}, "ground_state": {"method": "r²SCAN", "program": "our DFT code", "energy_above_hull_meV_per_atom": 39, "magnetic_order": "antiferromagnetic"}, "notes_on_the_results": {"notes": ["The remaining notes are on the crystal's structure and ground state.", "Started from a learned potential's guess instead, DFT relaxes the crystal into another form, with space group Cmmm and 21.51 Å³ per atom, which is 9 meV per atom lower, and which the energy above the hull doesn't count."]}, "run_times": {"this_property": ["Our DFT code, r²SCAN single point with Bader charges (24 atoms, 192 k-points, spin-polarised): 9.5 min on 16 vCPUs (Intel Xeon)."]}}